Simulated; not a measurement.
{"formula": "Nb3S4", "space_group": "C2/m", "property": "Bader charges", "method": {"name": "r²SCAN, with Bader's analysis of the density", "program": "our DFT code", "known_error": "In our tests on over 100 crystals, our DFT code's and VASP's mean charges of an element differed by 0.01 e in the median, and by about 0.3 e at most, in perchlorates, where our DFT code's match a calculation with all the electrons."}, "notes": ["Sites are numbered by element in the order of the structure's list, and are given only where an element's atoms differ by 0.05 e or more.", "A Bader charge is not an oxidation state: in a salt it's usually smaller, and in an alloy it also counts how the atoms share the space.", "Our own script averages the atoms' charges, and gives any maximum of the density on a bond between two like atoms of a non-metal or metalloid to those atoms.", "Electrons between the atoms, as in an electride, count as an atom's unless the density has a maximum there.", "The remaining notes are on the crystal's structure and ground state.", "r²SCAN can give a metal moments that are too large, or that the real one lacks, and can choose the wrong order."], "caution": "The crystal's structure or ground state is in some doubt; see the notes after the results.", "structure": {"cell": {"a": 13.53, "b": 3.369, "c": 6.075, "beta": 114.4}, "sites": [["Nb", "2a", 0, 0, 0], ["Nb", "4i", 0.2585, 0, 0.3182], ["S", "4i", 0.1081, 0, 0.4479], ["S", "4i", 0.3608, 0, 0.0201]], "relaxed_in": "r²SCAN", "starting_structure": "a calculated one from the Alexandria database"}, "values": {"mean_charges_e": {"Nb": 1.47, "S": -1.1}, "charges_of_unlike_sites_e": {"Nb1": 1.57, "Nb2": 1.42, "S1": -1.05, "S2": -1.16}, "mean_basin_volumes_Å3": {"Nb": 13.5, "S": 21.4}}, "ground_state": {"method": "r²SCAN", "program": "our DFT code", "energy_above_hull_meV_per_atom": 52, "magnetic_order": "antiferromagnetic"}, "notes_on_the_results": {"notes": ["The remaining notes are on the crystal's structure and ground state.", "The crystal lies 52 meV per atom above another structure of this formula, one from the Materials Project in space group P6_3/m.", "The ground state's bands, in r²SCAN, touch or overlap only slightly, and that functional can close a real gap."]}, "run_times": {"this_property": ["Our DFT code, r²SCAN single point with Bader charges (14 atoms, 480 k-points, spin-polarised): 91 s on 16 vCPUs (AMD EPYC)."]}}